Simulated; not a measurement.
{"formula": "Ca4CuP3", "space_group": "P6_3/mmc", "property": "electric field gradients and quadrupole couplings", "method": {"name": "r²SCAN", "program": "dft", "known_error": "In our tests on 74 crystals, 83 quadrupole couplings of various elements lay typically 10% from the measured ones, and within 25% four times in five, though small ones can be far off."}, "notes": ["The gradients are for atoms at rest. Vzz is the tensor's principal value of largest size. A coupling is the size of eQVzz/h, for the isotope's tabulated quadrupole moment Q (Stone, IAEA, INDC(NDS)-0833, 2021). A site's number counts its element's sites in the structure's order."], "values": {"sites": {"Ca1": {"Vzz_1e21_V_per_m2": -0.087, "asymmetry": 0.0, "isotope": "43Ca", "quadrupole_coupling_size_MHz": 0.086, "highest_NQR_line_MHz": 0.018}, "Ca2": {"Vzz_1e21_V_per_m2": 2.72, "asymmetry": 0.0, "isotope": "43Ca", "quadrupole_coupling_size_MHz": 2.69, "highest_NQR_line_MHz": 0.576}, "Cu": {"Vzz_1e21_V_per_m2": 5.92, "asymmetry": 0.0, "Vzz_axis": "along c", "isotope": "63Cu", "quadrupole_coupling_size_MHz": 31.5, "highest_NQR_line_MHz": 15.7}, "P1": {"Vzz_1e21_V_per_m2": -5.11, "asymmetry": 0.0}, "P2": {"Vzz_1e21_V_per_m2": 3.64, "asymmetry": 0.0}}}, "structure": {"cell": {"a": 4.349, "c": 22.825}, "sites": [["Ca", "4e", 0, 0, 0.1684], ["Ca", "4f", "1/3", "2/3", 0.5496], ["Cu", "2c", "1/3", "2/3", 0.25], ["P", "2d", "1/3", "2/3", 0.75], ["P", "4f", "1/3", "2/3", 0.0924]], "relaxed_in": "r²SCAN", "starting_structure": "a calculated one from the Open Quantum Materials Database"}, "ground_state": {"method": "r²SCAN", "program": "dft", "energy_above_hull_meV_per_atom": 105, "magnetic_order": "none"}, "notes_on_the_results": {"notes": ["By Löwdin's projections, Cu's d orbitals hold 9.78 electrons, and dxy + dx²−y² − (dxz + dyz)/2 − dz² is −0.06, with z along the axis of Vzz. These counts move charge from anions to cations, so they compare only between sites with like neighbours, and to about 0.03 electron. A positive imbalance makes Vzz more positive, but uneven p orbitals, which aren't counted, often outweigh it.", "The remaining notes are on the crystal's structure and ground state.", "At its size, the gap in r²SCAN is typically 20 to 40% too narrow, by our tests, and can be under half the real one."]}, "run_times": {"this_property": ["r²SCAN single point with electric field gradients (16 atoms, 162 k-points): 17 s on 4 vCPUs (AMD EPYC).", "r²SCAN single point (16 atoms, 162 k-points): 24 s on 4 vCPUs (AMD EPYC).", "Together these used 2.7 vCPU-minutes."]}}